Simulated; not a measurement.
{"formula": "Ca3Cu6Ga2", "space_group": "Im-3m", "property": "optical response and colour of a metal", "method": {"name": "r²SCAN", "program": "dft", "known_error": "In our tests on 21 metals, its reflectance near 633 nm missed the measured one by 4 percentage points in the median, but by 19 to 28 in copper, TiN and AuAl₂, and in an earlier test by 38 in VN."}, "notes": ["The spectrum is that of independent particles, without local fields or spin–orbit coupling. The free electrons' damping isn't calculated, but taken as 0.1 eV. The transitions between bands are smeared by 0.1 eV, and their lifetimes, which would smooth peaks and dips, are left out.", "A reflectance is a flat surface's at normal incidence, and the colour is that of its mirror reflection in daylight. They and ε are means over polarisations. The film is free-standing and has that mean ε, and the sunlight is AM1.5G. The sphere is far smaller than the wavelength, and a value for a range is a mean over photon energy.", "r²SCAN puts the filled d bands of Cu too high, so any transitions from them begin too low, in a true metal by some tenths of an eV.", "The lowest plasmon is taken as the first energy at which ε₁ rises through zero with an ε₂ under 2, or under 5 if that zero is sharp. The strongest peak of energy loss can lie far higher. Over 8 eV ε₁ often grazes zero, so the plasmon can be many eV wide, and another zero could have counted. Its energy hasn't been tested against measurement."], "structure": {"cell": {"a": 9.163}, "sites": [["Ca", "12e", 0.2894, 0, 0], ["Cu", "24h", 0, 0.3289, 0.3289], ["Ga", "8c", 0.25, 0.25, 0.25]], "relaxed_in": "r²SCAN", "starting_structure": "a calculated one from the Alexandria database"}, "values": {"unscreened_plasma_energy_of_free_electrons_eV": 3.9, "lowest_plasmon_eV": 12.54, "interband_onset_eV": null, "reflectance_percent": {"450 nm": 48, "550 nm": 58, "633 nm": 61, "650 nm": 62}, "permittivity_at_633_nm": {"ε1": -7.4, "ε2": 13}, "interband_ε2": {"0.5 eV": 71, "0.75 eV": 39, "1 eV": 20, "1.25 eV": 19, "1.5 eV": 21, "2 eV": 13, "3 eV": 8.8, "5 eV": 4.6}, "plasmonic_quality_−ε1/ε2_at_633_nm": 0.56, "colour_CIELAB": {"L*": 80, "a*": 1, "b*": 9, "C*": 9}, "sunlight_absorbed_by_an_opaque_piece_percent": 36, "daylight_through_a_10_nm_film_percent": 36, "absorption_of_a_small_sphere_in_water_um2_per_um3": {"400 to 700 nm": 26, "700 to 1350 nm": 6.1}, "mean_interband_ε2_from_800_to_2500_nm": 30}, "ground_state": {"method": "r²SCAN", "program": "dft", "energy_above_hull_meV_per_atom": 54, "magnetic_order": "none"}, "notes_on_the_results": {"notes": ["The mean ε₁ first rises through zero at 7.17 eV, but with an ε₂ of 3.0 that is too damped to count as a plasmon. With such a loss a zero counts only if its width is under a fifth of its energy, and this one's width is 4.31 eV. The lowest zero that is sharp, or has little loss, is the plasmon at 12.54 eV.", "Up to 8 eV, the mean ε₂ of the transitions between bands has a local peak of 3.8 at 7.6 eV. It is already over 1 at 0.3 eV, the lowest energy that is looked at, so no onset is given. A clear window, in which it stays under 1 just above the plasmon, is looked for only where the plasmon lies under 5 eV.", "The absorption of a small sphere of it in water has no strong, clear peak between 0.5 and 5 eV, but rises to 107 μm² per μm³ by 5 eV. The sphere's plasmon needs ε₁ near −3.5 and a small ε₂."]}, "run_times": {"this_property": ["r²SCAN single point with independent-particle optics (22 atoms, 6×6×6 k-mesh, 314 bands, k·p interpolation between the k-points): 3.5 min on 4 vCPUs (Intel Xeon)."]}}